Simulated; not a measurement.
{"formula": "Mo4Cr", "space_group": "I4/m", "property": "magnetic ordering temperature, exchange couplings and magnons", "method": {"name": "r²SCAN linear response, with a classical Monte Carlo", "program": "The DFT code and UppASD 6.0.2"}, "notes": ["The spins are turned slightly, with all the electrons free to relax, and the energy is mapped on E = −Σ J e·e over pairs of unit vectors, so a positive J favours parallel spins.", "The Curie–Weiss temperature is much rougher than an ordering temperature, and can have the wrong sign where couplings compete.", "A coupling's neighbours are the number of such pairs that an atom of its first site has, on average.", "The remaining notes are on the crystal's structure and ground state.", "r²SCAN puts the magnetic metals Cr, Fe and Co too low in energy beside many of their compounds, so one that has been made can seem unstable, most of all where that element is among its competing phases.", "r²SCAN can give a metal moments that are too large, or that the real one lacks, and can choose the wrong order."], "caution": "Some of these results are doubtful; see the notes after them.", "values": {"neel_temperature_K": 781, "mean_field_temperature_K": 851, "curie_weiss_temperature_K": 47, "model_keeps_the_order": true, "magnon_bandwidth_meV": 717, "mean_spins_with_what_they_induce_μB": {"Cr": 0.82}, "chief_couplings": [{"pair": "Cr–Cr", "distance_Å": 3.11, "neighbours": 2, "spins": "parallel", "J_meV": 23.5}, {"pair": "Cr–Cr", "distance_Å": 5.15, "neighbours": 8, "spins": "opposed", "J_meV": -9.0}, {"pair": "Cr–Cr", "distance_Å": 6.22, "neighbours": 2, "spins": "parallel", "J_meV": 3.5}, {"pair": "Cr–Cr", "distance_Å": 7.61, "neighbours": 8, "spins": "parallel", "J_meV": 4.7}, {"pair": "Cr–Cr", "distance_Å": 9.2, "neighbours": 8, "spins": "opposed", "J_meV": -0.8}, {"pair": "Cr–Cr", "distance_Å": 10.3, "neighbours": 8, "spins": "parallel", "J_meV": 0.8}]}, "structure": {"cell": {"a": 6.946, "c": 3.112}, "sites": [["Mo", "8h", 0.2009, 0.3984, 0], ["Cr", "2a", 0, 0, 0]], "relaxed_in": "r²SCAN", "starting_structure": "a calculated one from the Alexandria database"}, "ground_state": {"method": "r²SCAN", "program": "dft", "energy_above_hull_meV_per_atom": 97, "magnetic_order": "antiferromagnetic"}, "notes_on_the_results": {"notes": ["In this calculation it is a metal. The moment on Mo (0.41 μB) counts as induced, and not as a spin. Induced moments are by Hirshfeld's partitioning.", "All of one atom's couplings add up to: Cr +220 meV. In such a sum each counts as positive where it favours this order. The model fades them out between 12 and 24 Å, and each sum is of the faded ones, though the chief couplings are given whole. In the model, parallel spins lie 104 meV per spin above this order, with the structure held.", "In the model this order is stable against every small turn, so no spiral, canting or other order lies lower.", "Moments this small change their size as they turn, which the model leaves out, so the temperatures may be wrong by a factor of two or more.", "The magnons are from linear spin-wave theory without anisotropy, and long waves travel at 260 km/s. But the long waves depend too much on distant couplings for that to be given as a value. The higher magnons would be broadened by the electrons' spin flips. The model holds these small moments at a fixed size, so its magnons may be far off.", "The response is on a k-mesh of 784 points, with a smearing of 0.1 eV.", "A metal's distant couplings converge slowly. In our test on 142 metals of up to 16 atoms, by the force theorem, a k-mesh 1.5 times as fine, with the couplings faded out by 36 Å, changed the mean-field temperature by a median 1%. It changed those stiffnesses and magnon speeds that we would give as values by a median 3%, and one in ten by over 14%, and it reversed the order's stability against small turns in 9 of the metals."]}, "run_times": {"this_property": ["r²SCAN single point (10 atoms, 90 k-points, spin-polarised, light settings): 4 s on 4 vCPUs (AMD EPYC).", "r²SCAN single point with exchange couplings (10 atoms, 784 k-points, spin-polarised): 13 min on 8 vCPUs (Intel Xeon).", "UppASD, classical Heisenberg Monte Carlo temperature scan with the model's ground state and spin waves (2 spins and 762 couplings per cell, supercells of some thousands of spins): 6.4 min on 2 vCPUs (AMD EPYC).", "Together these used 1.9 vCPU-hours."]}}